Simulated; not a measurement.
{"formula": "TlGa2F9", "space_group": "P321", "property": "electric field gradients and quadrupole couplings", "method": {"name": "r²SCAN", "program": "dft", "known_error": "In our tests on 74 crystals, 83 quadrupole couplings of various elements lay typically 10% from the measured ones, and within 25% four times in five, though small ones can be far off."}, "notes": ["The gradients are for atoms at rest. Vzz is the tensor's principal value of largest size. A coupling is the size of eQVzz/h, for the isotope's tabulated quadrupole moment Q (Stone, IAEA, INDC(NDS)-0833, 2021). A site's number counts its element's sites in the structure's order.", "Spin–orbit coupling is left out, which can move the gradients at and beside Tl. In our tests it moved some heavy elements' by next to nothing, and Bi's in Bi₂Se₃ by over half.", "We haven't compared a gradient at Tl with measurement, so the known error doesn't cover it.", "The remaining notes are on the crystal's structure and ground state.", "The gap of a halide in r²SCAN is typically 25 to 35% too narrow, by our tests."], "values": {"sites": {"Tl": {"Vzz_1e21_V_per_m2": -13.0, "asymmetry": 0.0}, "Ga": {"Vzz_1e21_V_per_m2": -0.61, "asymmetry": 0.0, "Vzz_axis": "along c", "isotope": "69Ga", "quadrupole_coupling_size_MHz": 2.54, "highest_NQR_line_MHz": 1.27}, "F1": {"Vzz_1e21_V_per_m2": 14.5, "asymmetry": 0.28}, "F2": {"Vzz_1e21_V_per_m2": 14.1, "asymmetry": 0.31}}}, "structure": {"cell": {"a": 4.96, "c": 7.144}, "sites": [["Tl", "1a", 0, 0, 0], ["Ga", "2d", "1/3", "2/3", 0.35], ["F", "3f", 0.6265, 0, 0.5], ["F", "6g", 0.0343, 0.3533, 0.1928]], "relaxed_in": "r²SCAN", "starting_structure": "a calculated one, made by putting other elements into a structure from the Materials Project or the Crystallography Open Database and relaxing it with the learned potential PET-OMat"}, "ground_state": {"method": "r²SCAN", "program": "dft", "energy_above_hull_meV_per_atom": 25, "magnetic_order": "none"}, "notes_on_the_results": {"notes": ["By Löwdin's projections, Ga's p orbital along the axis of Vzz holds 0.36 electrons, and the two across it 0.35 each on average. These counts move charge from anions to cations, so they compare only between sites with like neighbours, and to about 0.03 electron. In our tests an imbalance of under 0.2 electron followed the gradient poorly."]}, "run_times": {"this_property": ["r²SCAN single point with electric field gradients (12 atoms, 288 k-points): 11 s on 4 vCPUs (Intel Xeon).", "r²SCAN single point (12 atoms, 288 k-points): 13 s on 4 vCPUs (AMD EPYC).", "Together these used 96 vCPU-seconds."]}}